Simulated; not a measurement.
{"formula": "MnPtSi", "space_group": "Pnma", "property": "magnetic ground state among collinear orders", "method": {"name": "r²SCAN", "program": "dft", "known_error": "On metals of V to Ni other than oxides and halides in our tests, it told rightly whether a magnet has a net moment or is an antiferromagnet in 82 of 96, made strong magnets' net moments 14% too large on average, and gave moments to 13 of 22 that have no magnetic order. Its competing phases and elements may have used any of our builds. Put on one zero, their energies agreed within 0.13 meV per atom in nine of ten, but about one magnetic run in fifty ended in another state."}, "notes": ["The moments are spins alone, and a site's is that within a sphere whose radius is about 0.4 of its atom's shortest bond.", "The values with spin–orbit coupling rest on a further run, with no atom moved and the spins started along c. All the others leave it out.", "The polarisation is averaged over about 0.1 eV.", "Moments that are too large can reverse the polarisation's sign, as they do in iron.", "In our tests r²SCAN made most magnetic metals' net moments too large, a few by over half. A weak moment can be several times too large, and even a large one may not be real.", "r²SCAN's large moments on Mn made several metals' volumes over 5% too large in our tests."], "caution": "Some of these results are doubtful; see the notes after them.", "structure": {"cell": {"a": 6.271, "b": 3.808, "c": 7.28}, "sites": [["Mn", "4c", 0.027, 0.25, 0.1678], ["Pt", "4c", 0.1558, 0.25, 0.5666], ["Si", "4c", 0.2631, 0.25, 0.8761]], "relaxed_in": "r²SCAN", "starting_structure": "a calculated one from the Open Quantum Materials Database"}, "values": {"magnetic_order": "ferromagnetic", "kind_of_order_is_decided_in_this_method": true, "net_moment_μB_per_formula_unit": 3.51, "magnetisation_T": 0.94, "site_moments_μB": {"Mn": 3.68, "Si": -0.12}, "spin_polarisation_at_fermi_level_percent": 0, "with_spin_orbit": {"sizes_of_spin_moments_μB": {"Mn": 3.69}, "net_spin_moment_μB_per_formula_unit": 3.53}, "without_it_on_the_same_k_points": {"sizes_of_spin_moments_μB": {"Mn": 3.69}, "net_spin_moment_μB_per_formula_unit": 3.51}, "list_of_orders": [{"order": "parallel spins", "energy_meV_per_magnetic_atom": 0}, {"order": "spins opposed in none of the Mn–Mn pairs at 3.12 Å, half at 3.36 Å and none at 5.21 Å", "energy_meV_per_magnetic_atom": 19.6}, {"order": "spins opposed in half of the Mn–Mn pairs at 3.12 Å, all at 3.36 Å and half at 5.21 Å", "energy_meV_per_magnetic_atom": 61}, {"order": "spins opposed in none of the Mn–Mn pairs at 3.12 Å, half at 3.36 Å and all at 5.21 Å", "energy_meV_per_magnetic_atom": 64}, {"order": "spins opposed in all of the Mn–Mn pairs at 3.12 Å, half at 3.36 Å and none at 5.21 Å", "energy_meV_per_magnetic_atom": 74}]}, "measured": ["Measured: saturation moment per atom 1 μB (orthorhombic TiNiSi-type, in a saturating field, 2 K, pulsed-field magnetisation up to 600 kOe).", "Measured: saturation moment per atom 0.9667 μB (powder, in a saturating field, 1.8 K, SQUID magnetometry)."], "ground_state": {"method": "r²SCAN", "program": "dft", "energy_above_hull_meV_per_atom": 0}, "notes_on_the_results": {"notes": ["By their coarse meshes of k-points, the list's energies can be several meV off.", "This is the lowest state found from 13 collinear starts. The list's distances and energies, per Mn, are from rougher runs with fewer k-points, on the structure relaxed from parallel spins. With the two compared states relaxed and with the full k-points, the best other state lies 14.4 meV per Mn higher. The list leaves out further states, from +65 up."]}}